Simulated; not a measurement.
{"film": "NiAl", "face": "NiAl(100)", "precursor": "Ni(CH2CHCH2)Cp", "co_reactants": ["Al(CH3)3", "H2"], "abbreviations": {"CpH": "cyclopentadiene, C5H6", "Cp": "cyclopentadienyl, C5H5"}, "about": "A calculated cycle of thermal atomic layer deposition (ALD), in growth on one face of the film itself, so it says nothing of nucleation on another material. Its values are calculated, and use a measurement only where they say so. The precursor and the process may never have been tried, and volatility wasn't calculated. * marks an adsorbed species, (g) a gas and (s) a solid. Formulas show which atoms are joined, and no multiple bonds.", "caveat": "In rev-vdW-DF2's tests of this slab with Cl, CO and an adatom, a finer k-mesh than the energies' moved an energy of adsorption by up to 0.02 eV (1.4%), a wider cell (where the site was the same) by 0.007 eV (0.4%), and more held layers by 0.03 eV (1.9%), where the percentages are of those energies' mean size.", "series": ["Thermal ALD on NiAl(100) with Al(CH3)3 and then H2, in which the metal's precursor changes", "Thermal ALD on NiAl(100) from Ni(CH2CHCH2)Cp, in which the co-reactant changes", "Thermal ALD from Ni(CH2CHCH2)Cp and Al(CH3)3 and then H2, in which the film or its face changes"], "conditions": "Ni(CH2CHCH2)Cp at 10 Pa for 2 s, then Al(CH3)3 at 100 Pa for 10 s, then H2 at 100 Pa for 10 s, each followed by 5 s in vacuum. Single Al(CH3)3 units are in equilibrium with larger molecules, which are taken to land as such units with no barrier.", "method": {"slab": "The slab was cut from the crystal at rev-vdW-DF2's lattice (a = 2.881 Å), and is 8.6 Å thick, with its lowest 57% of atoms held and Al outermost. In rev-vdW-DF2 its surface energy is 26% above that of the lowest face that was tried, (110), at chemical potentials midway between those of the film's equilibria with its two neighbouring solids.", "dft": "Plane-wave PAW DFT in our DFT code. Each adsorbed fragment and each step was calculated alone on a slab about 11 to 14 Å wide. Learned potentials proposed poses and paths, and rev-vdW-DF2 gave the structures and the adsorbates' harmonic vibrations. r²SCAN+rVV10, optB88-vdW and RPBE are single points on those. optB88-vdW is close kin to rev-vdW-DF2, so their agreement shows little. RPBE has no dispersion, and can leave a molecule unbound on those structures, which acts as a false barrier to its landing, so its kinetics means little for bulky precursors.", "network": "The steps were listed by rule: the loss of each ligand, the scissions of small fragments, chosen transfers of H and of ligands, and the ways to volatile products. A step outside that list may be faster. A metal complex or silane that any of our cycles doses is taken only in the pose in which it lands, even where a step makes it on the face. Some have a form that is lower by 0.2 to about 2 eV, so such a step can be far too slow. A larger ligand breaks down only by the one or two routes that a rough search with the learned potential PET-MAD found easiest, and takes H in one order. That choice matters: for one Ru precursor, adding other cycles' carbon fragments cut the growth 7 to 600 times, and the precursor's own deposition thousands of times. The co-reactant by itself runs on all this cycle's steps, which depend on the precursor's ligands, so its own deposit, and whether growth counts as self-limited, can differ greatly between cycles on one face.", "rates": "Harmonic transition-state theory, on the adsorbates' own modes less a saddle's lowest, with those under 50 cm⁻¹ raised to that, and ideal gases with their full entropy. There's no tunnelling, and equivalent paths count once. Diffusion and a molecule's landing in its adsorbed state are assumed to have no barrier. An atom joins or leaves a solid, with no barrier, as a bare adatom. On a flat face a lone one usually lies well above the solid, so the last ligand may leave more easily at a real step or island. A metal atom can also do so with one of the face's O, as at a kink, and in a further run with one halogen. Either can give etching, which may or may not be real. Where DFT's layers of a compound film's own elements, or of Al or Zn, gather into islands, atoms also pass straight between those and the solids, which can speed etching as well as growth, though a step's values are a lone adatom's. Other atoms first have to leave theirs.", "simulation": "Our own mean-field rate equations, with 15 sites a nm² and nothing fitted to measurements, ran from the clean face for up to 100 cycles. Residues can go on building up for thousands, so even a growth that isn't marked as still changing may later fall, or stop. By-products never return, one with a metal, Si or B but no C or H leaves no faster than its vapour pressure in that functional allows (where it isn't also a reactant, and the calculated solids and 100 Pa of O2 can make it up; RPBE's is often many powers of ten above the others', and can give false etching), and the face keeps its structure. In a cycle, residues stay on top and block the face, and a solid that their chemical potentials favour is only noted. The precursor was also run by itself, on the steps that all its cycles on this face share, and once more with its metal's carbides, nitrides, oxides and phosphides free to grow and one atomic layer of the film within reach. Any carbon of its own can also become graphite, with no barrier, in a third such run, and in no other. In those three its own O, and its N except on a nitride, are crowded as its other fragments are. No other solid has a surface of its own, so the model can miss the growth of an oxide that ends a real window. The cycles ended sooner only where they repeated exactly, or were very slow to integrate. Any others are marked as still changing if their deposit varied by over 5% plus 0.005 atoms a nm² in the last 30, unless they swing. A swing's mean can depend on the time steps. The metal and each calculated compound of the film's two elements can grow, with no barrier to nucleation or to mixing, though a bare metal atom reaches a compound only through its pure solid, and one atomic layer of the earlier film can react in each cycle, or in the whole of a reactant's run by itself. Many windows rest on that depth. Bare foreign adatoms that are under 1e-20 a site name no solid, unless the face also holds islands of them, or bare carbon chains.", "crowding": "A fragment's binding weakens as in DFT's layers of it, or of one with the same two or more atoms other than H, and steeply beyond the densest, which a small cell can make too sharp for a large ligand. Any other, and NH3, is raised by the layer's spreading pressure times its van der Waals footprint, and if it's volatile by at most its binding. Any attraction in DFT's layers is left out, unless single atoms gather into islands. A gas with a calculated vapour pressure counts as volatile above 1e-4 Pa, a sharp switch that can itself start or stop the growth. Only this cycle's own layers lend their curves, so another cycle on this face may crowd the same fragment differently. A molecule that may lie on top of the layer takes almost no room, so one that evaporates slowly can pile up past a layer. A metal complex's saddle is raised as its reactants are, and any other by the mean of its two sides. There are no hydrogen bonds between unlike species, so NH3 and H2O are hindered too much. In 5678 of our rev-vdW-DF2 calculations of a fragment or a saddle in a layer of another, made after this rule was chosen, the mean rise was 0.52 eV, and 0.80 eV by this rule, whose mean error was 0.50 eV (77% of the rises' mean size). 40% of those layers were of O, CO, Cl or F, and 75% on pure metals. A full layer can jam, since a step's products need their whole size in it, which can give a false lack of growth. Growth can be very sensitive to those sizes: making one residue 7% smaller cut one cycle's a hundredfold, and giving fragments that differ only in H their own sizes, in place of one, moved some onsets by over 200 K, in several functionals alike. The model also assumes that H crowds only H, that bare metal atoms crowd only each other, that a co-reactant's own O, N, halogen, Si, B, Al or Zn species crowd only each other (but for O beside a halide or oxide precursor), and that all the rest crowd each other. In DFT's layers those groups do crowd each other. The assumption stands in for a real layer's defects and for reactions on top of it, so the groups' amounts can add up to more than a real face holds. One further run has a single group. Where a layer was calculated in two cells, and its lone fragment binds more strongly in the wider one than in the narrower, that gain is left out, as is any smaller repulsion."}, "checks_against_measurements": ["This model missed our pass mark against published processes (70% of each outcome right, and temperatures within 50 K, better than guessing their median and 75% in order). So did an earlier version, whose cases guided its changes. It ran at its own doses, on flat faces, and is fitted to no case, but wasn't built blind to any. Growth counted, self-limited or not, at any temperature that the paper tried, unless one foreign solid stayed favoured. The figures are rev-vdW-DF2's. Its new cases are too few for a pass. Of 6 processes that grew the metal, it grew it in 3, but all of those are just old cases with one more dose. In 6 that grew an oxide or a nitride, it grew no metal, but nothing else either. For 7 precursors, its temperatures of decomposition were a mean 219 K from the published ones (42% of the absolute temperature; +162 K with its sign), or 120 K (23%; +40 K) if their carbon can become graphite, against 85 K for guessing their median. Many of the published ones are only upper bounds, and one is disputed. On the old cases, which are no test of the changes, it grew the metal in 19 of the 24 that did (RPBE in 4, and rev-vdW-DF2 in 2 if every adsorbate crowds every other), and wrongly in 3 of the 11 that didn't. It was off by 78 K (16%; +58 K) in 18 lowest reported temperatures of growth, against 47 K for guessing, and by 267 K (50%; +255 K) in 8 of decomposition, or 126 K (24%; +37 K) with graphite, against 86 K. Temperatures outside 50 to 650 °C count as those ends, and without graphite 9 of the 15 precursors didn't decompose below 650 °C. Most of the processes that grew the metal burn the ligands of Ru, Rh or Ir, and none confirms the model's growth from a chloride, or of a silicide or an aluminide.", "The model also missed our pass mark on published processes for Co, Cu, Ni, Pt, W and four nitrides, with no silicide or aluminide among them. They were listed beforehand, but the model was then changed after runs on closely related cycles, and a few weren't calculated. In rev-vdW-DF2 it grew the metal in 13 of 15 that did (7 if every adsorbate crowds every other, and 4 in RPBE), though two of those were only a Cu precursor's own decomposition. The count stayed at 13 until more of nitrogen's steps were added, which made it 14, but that came after these results had been seen, so the gain is no test. It grew the metal in just 2 of 12 more that had been set aside as poorer tests. It grew a conducting nitride in 2 of 10 that did, and only from 450 °C. Of 28 that gave an oxide, another nitride or nothing, it wrongly grew the conductor in 11 (4 with that crowding), and nothing in 14. With O₂ or O₃ as the only co-reactant, all 12 processes of Co, Cu, Ni and W really gave oxides, but it gave the metal in 7. It was off by a mean 122 K (23% of the absolute temperature; +89 K with its sign) in 11 lowest reported temperatures of growth, most of all on the nitrides, against 79 K for guessing their median. In 11 temperatures of decomposition, many only bounds and none on Cu or Ni, it was off by 264 K (51%; +264 K), or 135 K (26%; +84 K) with graphite, against 66 K. Those figures count as 650 °C the 2 that didn't grow below that, and the 7 that didn't decompose (1 with graphite).", "Against the tabulated enthalpies of 26 whole reactions of 12 precursors (halides, carbonyls and RuO₄), for each molecule of precursor, the mean absolute error was 1.57 eV (47% of the mean size) in rev-vdW-DF2, 1.59 (47%) in r²SCAN+rVV10, 1.94 (57%) in optB88-vdW and 1.76 (52%) in RPBE. Every one was too far uphill in every method, so the methods' spread doesn't show this error. VASP repeated three of them in all but RPBE, and was a further 0.05 to 0.36 eV uphill (2% to 13% of the error). In rev-vdW-DF2, 93 differences between them of over 0.3 eV (5.1 on average) were 15% off, and 95% had the right sign. So rev-vdW-DF2 missed our pass mark (0.5 eV and 15%). For 3 that burn two precursors' ligands, the mean absolute error was 5.53 eV (8.9% of the mean size) in rev-vdW-DF2, 4.46 (7.1%) in r²SCAN+rVV10, 5.67 (9.1%) in optB88-vdW and 4.88 (7.8%) in RPBE. So rev-vdW-DF2 missed our pass mark (the same).", "Against 15 barriers of small molecules on Ru, Rh, Ir and NiAl, derived from measurements (three are those of functionals that match molecular beams, one of them RPBE), the mean absolute error was 0.41 eV (46% of the mean size) in rev-vdW-DF2, 0.50 (55%) in r²SCAN+rVV10, 0.35 (39%) in optB88-vdW and 0.16 (18%) in RPBE. On average rev-vdW-DF2 put the 7 from the gas 0.56 eV (77%) too low, the 5 splittings on the surface 0.29 eV (31%) too low and the 3 recombinations 0.28 eV (22%) too high. In rev-vdW-DF2, 29 differences between them of over 0.2 eV (0.87 on average) were 58% off, and 86% had the right sign. So rev-vdW-DF2 missed our pass mark (0.2 eV and 25%, with differences under 50% off and 85% right in sign). RPBE met it. Trends between faces are barely tested. No measured case had a halogen, a precursor or a large ligand, or was on Mo or a silicide.", "Against 9 binding energies of H, O and small molecules on Ru, Rh and Ir, derived from measurements, the mean absolute error was 0.33 eV (29% of the mean size) in rev-vdW-DF2, 0.49 (43%) in r²SCAN+rVV10, 0.33 (29%) in optB88-vdW and 0.29 (25%) in RPBE. In rev-vdW-DF2, all of them were too strong. RPBE's error is mostly that of NH₃ and two alkanes, which it binds too weakly or not at all. In rev-vdW-DF2, 7 differences between them of over 0.2 eV (0.61 on average) were 25% off, and 100% had the right sign. So rev-vdW-DF2 missed our pass mark (0.2 eV and 25%, with differences under 50% off and 85% right in sign). Trends between faces are barely tested. No measured case had a halogen, a precursor or a large ligand, or was on Mo or a compound."], "this_network": {"fragments": 62, "steps": {"with a saddle": 84, "with no saddle on their lowest proposed path": 8, "with an estimated top": 3}, "layers": 12}, "how_steps_are_given": "Each functional's list is the reaction energy and the barrier (electronic, in eV), and log10 of the rate constant per second at 200, 300 and 400 °C. All are for the bare face, and count from reactants that lie apart, so crowding changes them. A rate is the constant times each reactant's coverage, and a landing's is for one site at its dose's pressure. The bonds and the prefactor are rev-vdW-DF2's, and the prefactor goes with the electronic barrier at 300 °C. The lists of fastest steps rank only scissions, chosen transfers and desorption, and not additions or most other reverse steps, which may be faster.", "cycle": {"simulation": "rev-vdW-DF2's at 325 °C", "outcome": "self-limited growth, with solid C favoured", "its last cycle's balance for each Ni atom, to two figures, without traces but with side reactions, which an endless supply of gas can make huge": "Ni(CH2CHCH2)Cp(g) + 3.2 Al(CH3)3(g) → 0.089 Ni2Al3(s) + 0.069 Ni3Al4(s) + 0.61 NiAl(s) + 0.58 Al(CH3)2Cp(g) + 0.99 Al(CH2CHCH2)(CH3)2(g) + 0.42 AlCp(g) + 6.3 CH3(g)", "route": "One closed route along that cycle's net flows, for one unit of NiAl. Others run beside it, so its net reaction needn't be the balance. By rev-vdW-DF2's free energies, about 1e-2 Pa of each by-product would stop it, and the model lets none build up. On balance this route takes up no H2.", "net": {"reaction": "Ni(CH2CHCH2)Cp(g) + 3 Al(CH3)3(g) → NiAl(s) + Al(CH3)2Cp(g) + Al(CH2CHCH2)(CH3)2(g) + 5 CH3(g)", "electronic energy, and free energy at 200, 300 and 400 °C with each gas at 1 bar, in eV": {"rev-vdW-DF2": [6.8, 4.53, 4.13, 3.74], "r²SCAN+rVV10": [5.87, 3.6, 3.21, 2.81], "optB88-vdW": [6.72, 4.45, 4.05, 3.66], "RPBE": [6.48, 4.22, 3.82, 3.43]}, "agreement": "The functionals agree on the sign at 300 °C, where they differ by up to 0.92 eV, or 24% of its mean size.", "by_other_methods": {"about": "Enthalpy at 298 K, partly from measurement. The gases and the solid's free atoms are in each method, in Gaussians, with rev-vdW-DF2's vibrations. The atoms condense by their elements' measured enthalpies of sublimation (CRC Handbook, 2000), and a compound forms from its elements in rev-vdW-DF2. It has no spin–orbit coupling, whose lowering of a heavy atom would put deposition further downhill. No rate or simulation uses it. Against the tabulated enthalpies of 12 reductions of gaseous halides and oxides by H₂, the mean absolute error was 0.46 eV (20% of the mean size) in ωB97M-V, 0.55 (23%) in ωB97M(2) and 0.35 (15%) in CCSD(T). So ωB97M-V missed our pass mark (0.5 eV and 15%). On the 26 reactions by which the slabs' methods were checked, the mean absolute error was 0.72 eV (21% of the mean size) in ωB97M-V, 0.85 (25%) in ωB97M(2) and 0.32 (9.4%) in CCSD(T). On the 3 that burn ligands, the mean absolute error was 1.68 eV (2.7% of the mean size) in ωB97M-V, 1.68 (2.7%) in ωB97M(2) and 0.32 (2.1%) in CCSD(T) (on the 1 that gave a value). No scored case had Rh or Ir. The double hybrid ωB97M(2) can break down on Ni and Co complexes: it gives 4.0 eV for Ni(CO)4 → Ni + 4 CO, over twice CCSD(T)'s 1.9. No scored case had Co.", "enthalpy_at_25_°C_eV": {"CCSD(T)": 6.87, "ωB97M-V": 6.0, "ωB97M(2)": 8.05}}}, "doses": [{"dose": "Ni(CH2CHCH2)Cp", "sum": "Ni(CH2CHCH2)Cp(g) + 2 Al(CH3)* + Al* → NiAl(s) + Al(CH3)2Cp(g) + Al(CH2CHCH2)*", "steps": [{"step": "Ni(CH2CHCH2)Cp(g) → Ni(CH2CHCH2)(Cp)*", "rev-vdW-DF2": [-3.69, 0.0, 3.8, 3.8, 3.7], "r²SCAN+rVV10": [-3.88, 0.0, 3.8, 3.8, 3.7], "optB88-vdW": [-3.78, 0.0, 3.8, 3.8, 3.7], "RPBE": [-1.91, 0.0, 3.8, 3.8, 3.7]}, {"step": "Ni(CH2CHCH2)(Cp)* → Ni(Cp)* + CH2CHCH2*", "rev-vdW-DF2": [-1.28, 0.13, 11.3, 11.5, 11.6], "r²SCAN+rVV10": [-1.33, 0.15, 11.1, 11.3, 11.5], "optB88-vdW": [-1.28, 0.11, 11.5, 11.7, 11.8], "RPBE": [-1.71, 0.19, 10.7, 11.0, 11.2], "bonds_at_the_saddle": "Ni–C 3.27 Å", "log10_prefactor": 12.6}, {"step": "Ni(Cp)* → Ni* + (Cp)*", "rev-vdW-DF2": [-0.01, 1.02, 2.1, 3.9, 5.2], "r²SCAN+rVV10": [0.29, 1.28, -0.7, 1.6, 3.2], "optB88-vdW": [-0.15, 0.91, 3.3, 4.9, 6.0], "RPBE": [0.19, 1.13, 1.0, 3.0, 4.4], "bonds_at_the_saddle": "Ni–C 2.11 Å", "log10_prefactor": 12.9}, {"step": "Al(CH3)* + (Cp)* → Al(CH3)(Cp)*", "note": "Its lowest proposed path had no saddle. Any further barrier is the height of a pose on that path over the lowest one.", "rev-vdW-DF2": [1.12, -0.2, 2.0, 3.6], "r²SCAN+rVV10": [1.31, 1.31, -1.3, 1.2, 2.9], "optB88-vdW": [1.08, 1.23, -0.6, 1.7, 3.3], "RPBE": [1.32, 1.43, -2.6, 0.0, 1.8], "log10_prefactor": 12.5}, {"step": "Al(CH3)* → Al* + CH3*", "note": "Its top isn't a converged saddle, but is held where a learned potential's was.", "rev-vdW-DF2": [-0.22, 0.78, 3.4, 4.8, 5.8], "r²SCAN+rVV10": [-0.27, 0.82, 3.0, 4.5, 5.5], "optB88-vdW": [-0.23, 0.81, 3.1, 4.6, 5.6], "RPBE": [0.01, 1.11, 0.0, 2.0, 3.4], "log10_prefactor": 11.7}, {"step": "Al(CH3)(Cp)* + CH3* → Al(CH3)2(Cp)*", "rev-vdW-DF2": [0.29, 0.78, 3.9, 5.4, 6.4], "r²SCAN+rVV10": [0.21, 0.72, 4.7, 6.0, 6.9], "optB88-vdW": [0.32, 0.81, 3.7, 5.1, 6.2], "RPBE": [0.46, 0.96, 2.0, 3.8, 5.0], "bonds_at_the_saddle": "Al–C 3.47 Å", "log10_prefactor": 12.3}, {"step": "Al(CH3)2(Cp)* → Al(CH3)2Cp(g)", "rev-vdW-DF2": [2.7, 2.7, -8.9, -3.8, -0.3], "r²SCAN+rVV10": [2.79, 2.79, -9.8, -4.6, -0.9], "optB88-vdW": [2.79, 2.79, -9.8, -4.6, -0.9], "RPBE": [1.14, 1.14, 7.7, 9.9, 11.4], "log10_prefactor": 19.9}, {"step": "Ni* → Ni(s)", "reaction_energy_eV": {"rev-vdW-DF2": 0.21, "r²SCAN+rVV10": -0.05, "optB88-vdW": 0.28, "RPBE": 0.38}}, {"step": "Al* + CH2CHCH2* → Al(CH2CHCH2)*", "rev-vdW-DF2": [0.86, 1.17, 1.1, 3.4, 4.9], "r²SCAN+rVV10": [0.84, 1.23, 0.4, 2.8, 4.4], "optB88-vdW": [0.92, 1.17, 1.0, 3.3, 4.9], "RPBE": [0.96, 0.96, 3.0, 4.8, 6.1], "bonds_at_the_saddle": "Al–C 2.74 Å", "log10_prefactor": 13.6}, {"step": "3/4 Ni(s) + Al* → 1/4 Ni3Al4(s)", "times": "4/3", "reaction_energy_eV": {"rev-vdW-DF2": -0.59, "r²SCAN+rVV10": -0.63, "optB88-vdW": -0.53, "RPBE": -0.58}}, {"step": "Ni3Al4(s) → 3 NiAl(s) + Al*", "times": "1/3", "reaction_energy_eV": {"rev-vdW-DF2": -0.03, "r²SCAN+rVV10": 0.0, "optB88-vdW": -0.02, "RPBE": -0.04}}]}, {"dose": "Al(CH3)3", "sum": "3 Al(CH3)3(g) + Al(CH2CHCH2)* → Al(CH2CHCH2)(CH3)2(g) + 2 Al(CH3)* + Al* + 5 CH3(g)", "steps": [{"step": "Al(CH3)3(g) → Al(CH3)3*", "times": "3", "rev-vdW-DF2": [-1.49, 0.0, 5.0, 4.9, 4.9], "r²SCAN+rVV10": [-1.74, 0.0, 5.0, 4.9, 4.9], "optB88-vdW": [-1.47, 0.0, 5.0, 4.9, 4.9], "RPBE": [-0.5, 0.0, 3.9, 3.2, 2.8]}, {"step": "Al(CH3)3* → Al(CH3)2* + CH3*, with no saddle by assumption", "times": "3", "note": "Many starts of Al(CH3)3* fell apart as they relaxed on the learned potential PET-MAD, so the simulation lets it split and rejoin with no saddle, beside any path that has one. DFT didn't test that.", "reaction_energy_eV": {"rev-vdW-DF2": -0.74, "r²SCAN+rVV10": -0.69, "optB88-vdW": -0.77, "RPBE": -0.96}}, {"step": "Al(CH3)2* → Al(CH3)* + CH3*", "times": "3", "rev-vdW-DF2": [-0.82, 0.06, 11.9, 12.0, 12.1], "r²SCAN+rVV10": [-0.79, 0.16, 10.8, 11.1, 11.3], "optB88-vdW": [-0.89, 0.01, 12.4, 12.4, 12.4], "RPBE": [-0.97, 0.07, 11.7, 11.9, 12.0], "bonds_at_the_saddle": "Al–C 2.98 Å", "log10_prefactor": 12.5}, {"step": "Al(CH3)* → Al* + CH3*", "values": "as above"}, {"step": "Al(CH2CHCH2)* + CH3* → Al(CH2CHCH2)(CH3)*", "rev-vdW-DF2": [0.45, 0.84, 3.5, 5.1, 6.1], "r²SCAN+rVV10": [0.62, 0.85, 3.4, 5.0, 6.1], "optB88-vdW": [0.38, 0.87, 3.2, 4.8, 6.0], "RPBE": [0.25, 0.76, 4.4, 5.8, 6.8], "bonds_at_the_saddle": "Al–C 3.49 Å", "log10_prefactor": 12.4}, {"step": "Al(CH2CHCH2)(CH3)* + CH3* → Al(CH2CHCH2)(CH3)2*", "rev-vdW-DF2": [0.32, 0.63, 4.6, 5.8, 6.6], "r²SCAN+rVV10": [0.22, 0.48, 6.2, 7.1, 7.8], "optB88-vdW": [0.36, 0.72, 3.6, 5.0, 5.9], "RPBE": [0.51, 0.92, 1.5, 3.3, 4.5], "bonds_at_the_saddle": "Al–C 2.69 Å", "log10_prefactor": 11.3}, {"step": "Al(CH2CHCH2)(CH3)2* → Al(CH2CHCH2)(CH3)2(g)", "rev-vdW-DF2": [2.67, 2.67, -8.9, -3.9, -0.5], "r²SCAN+rVV10": [2.8, 2.8, -10.3, -5.1, -1.5], "optB88-vdW": [2.75, 2.75, -9.7, -4.6, -1.1], "RPBE": [1.39, 1.39, 4.8, 7.3, 9.1], "log10_prefactor": 19.5}, {"step": "CH3* → CH3(g)", "times": "5", "rev-vdW-DF2": [2.71, 2.71, -12.1, -7.3, -4.0], "r²SCAN+rVV10": [2.61, 2.61, -11.1, -6.5, -3.3], "optB88-vdW": [2.72, 2.72, -12.2, -7.4, -4.1], "RPBE": [2.31, 2.31, -7.9, -3.9, -1.0], "log10_prefactor": 16.5}]}]}, "competing_reactions": {"fastest_steps_of_each_reactant_and_ligand": {"Ni(CH2CHCH2)(Cp)*": [{"step": "Ni(CH2CHCH2)(Cp)* → Ni(Cp)* + CH2CHCH2*", "values": "as above"}, {"step": "Ni(CH2CHCH2)(Cp)* → Ni(CH2CHCH2)* + (Cp)*", "rev-vdW-DF2": [-1.24, 0.18, 10.4, 10.9, 11.2], "r²SCAN+rVV10": [-1.31, 0.18, 10.4, 10.9, 11.2], "optB88-vdW": [-1.22, 0.18, 10.5, 10.9, 11.2], "RPBE": [-1.4, 0.02, 12.1, 12.3, 12.4], "bonds_at_the_saddle": "Ni–C 2.69 Å", "log10_prefactor": 12.5}, {"step": "Ni(CH2CHCH2)(Cp)* → Ni(CH2CHCH)(Cp)* + H*", "rev-vdW-DF2": [-0.39, 0.78, 5.1, 6.4, 7.3], "r²SCAN+rVV10": [-0.42, 0.88, 4.0, 5.5, 6.6], "optB88-vdW": [-0.43, 0.75, 5.4, 6.7, 7.5], "RPBE": [-0.36, 0.68, 6.1, 7.2, 8.0], "bonds_at_the_saddle": "C–H 1.42 Å", "log10_prefactor": 13.3}, {"step": "Ni(CH2CHCH2)(Cp)* → Ni(CH2CHCH2)Cp(g)", "rev-vdW-DF2": [3.69, 3.69, -21.4, -14.4, -9.6], "r²SCAN+rVV10": [3.88, 3.88, -23.5, -16.1, -11.0], "optB88-vdW": [3.78, 3.78, -22.4, -15.2, -10.2], "RPBE": [1.91, 1.91, -2.5, 1.2, 3.7], "log10_prefactor": 18.0}], "Al(CH3)3*": [{"step": "Al(CH3)3* → Al(CH3)2* + CH3*", "rev-vdW-DF2": [-0.74, 0.01, 12.4, 12.4, 12.4], "r²SCAN+rVV10": [-0.69, 0.13, 11.2, 11.4, 11.6], "optB88-vdW": [-0.77, 0.0, 12.7, 12.6, 12.6], "RPBE": [-0.96, 0.0, 13.0, 12.9, 12.9], "bonds_at_the_saddle": "Al–C 3.02 Å", "log10_prefactor": 12.5}, {"step": "Al(CH3)3* → Al(CH3)3(g)", "rev-vdW-DF2": [1.49, 1.49, 3.5, 6.1, 7.9], "r²SCAN+rVV10": [1.74, 1.74, 0.9, 3.9, 6.0], "optB88-vdW": [1.47, 1.47, 3.7, 6.2, 8.0], "RPBE": [0.5, 0.5, 13.0, 13.1, 13.1], "log10_prefactor": 19.2}], "H2*": [{"step": "H2* → H2(g)", "rev-vdW-DF2": [0.04, 0.04, 11.3, 11.2, 11.1], "r²SCAN+rVV10": [0.03, 0.03, 11.4, 11.3, 11.2], "optB88-vdW": [0.05, 0.05, 11.2, 11.1, 11.0], "RPBE": [0.0, 0.0, 11.7, 11.5, 11.4], "log10_prefactor": 11.5}, {"step": "H2* → 2 H*", "rev-vdW-DF2": [-1.0, 0.2, 8.2, 8.5, 8.6], "r²SCAN+rVV10": [-1.13, 0.22, 7.9, 8.3, 8.5], "optB88-vdW": [-1.07, 0.22, 8.0, 8.3, 8.5], "RPBE": [-0.84, 0.32, 6.9, 7.4, 7.7], "bonds_at_the_saddle": "H–H 0.83 Å", "log10_prefactor": 10.2}], "CH2CHCH2*": [{"step": "CH2CHCH2* → CH2CHCH* + H*", "rev-vdW-DF2": [-0.01, 1.28, 1.6, 3.7, 5.2], "r²SCAN+rVV10": [0.04, 1.34, 1.0, 3.2, 4.8], "optB88-vdW": [-0.06, 1.29, 1.4, 3.6, 5.1], "RPBE": [0.08, 1.29, 1.5, 3.6, 5.1], "bonds_at_the_saddle": "C–H 1.57 Å", "log10_prefactor": 15.0}], "(Cp)*": [{"step": "(Cp)* → cyclo[CCHCHCHCH]* + H*", "rev-vdW-DF2": [0.23, 1.55, -2.0, 0.6, 2.5], "r²SCAN+rVV10": [0.15, 1.56, -2.1, 0.6, 2.5], "optB88-vdW": [0.21, 1.63, -2.8, 0.0, 1.9], "RPBE": [0.24, 1.66, -3.2, -0.3, 1.7], "bonds_at_the_saddle": "C–H 1.52 Å", "log10_prefactor": 14.3}, {"step": "(Cp)* → CHCHCHCHCH*", "rev-vdW-DF2": [0.13, 1.61, -3.2, -0.3, 1.8], "r²SCAN+rVV10": [0.11, 1.66, -3.7, -0.7, 1.4], "optB88-vdW": [0.05, 1.55, -2.5, 0.3, 2.3], "RPBE": [0.16, 1.61, -3.2, -0.3, 1.8], "bonds_at_the_saddle": "C–C 2.47 Å", "log10_prefactor": 13.9}], "CH3*": [{"step": "CH3* → CH2* + H*", "rev-vdW-DF2": [-0.2, 1.3, -0.3, 1.8, 3.4], "r²SCAN+rVV10": [-0.18, 1.35, -0.9, 1.4, 2.9], "optB88-vdW": [-0.26, 1.34, -0.7, 1.5, 3.0], "RPBE": [-0.08, 1.41, -1.5, 0.8, 2.5], "bonds_at_the_saddle": "C–H 1.59 Å", "log10_prefactor": 13.2}, {"step": "CH3* → CH3(g)", "values": "as above"}]}, "the_precursor_alone": {"about": "One dose and purge of the precursor on the clean face at 400 °C, in rev-vdW-DF2's simulation.", "gases_given_off_less_taken_up_per_nm2": {"H2(g)": 4.8, "Ni(CH2CHCH2)Cp(g)": -4.7, "AlCp(g)": 4.1, "C2H2(g)": 0.69, "CpH(g)": 0.3, "CH3CHCH2(g)": 0.071}, "left_on_each_nm2": {"Ni*": 7.2, "CHCHCH*": 4.0, "C*": 0.68, "Al(Cp)*": 0.27, "CHCHCHCCH*": 0.079}, "one_of_its_routes": "5/2 NiAl(s) + Ni(CH2CHCH2)Cp(g) → 1/2 Ni5Al3(s) + AlCp(g) + Ni* + CHCHCH* + H2(g)", "steps": [{"step": "Ni(CH2CHCH2)Cp(g) → Ni(CH2CHCH2)(Cp)*", "values": "as above"}, {"step": "Ni(CH2CHCH2)(Cp)* → Ni(CH2CHCH2)* + (Cp)*", "values": "as above"}, {"step": "Ni(CH2CHCH2)* → Ni(CH2CHCH)* + H*", "rev-vdW-DF2": [-0.04, 0.85, 5.7, 7.0, 7.9], "r²SCAN+rVV10": [-0.02, 0.91, 5.0, 6.4, 7.4], "optB88-vdW": [-0.12, 0.84, 5.7, 7.0, 7.9], "RPBE": [-0.03, 0.93, 4.8, 6.2, 7.3], "bonds_at_the_saddle": "C–H 1.66 Å", "log10_prefactor": 14.4}, {"step": "Ni(CH2CHCH)* → Ni* + CH2CHCH*", "rev-vdW-DF2": [-0.01, 0.45, 8.5, 9.3, 9.9], "r²SCAN+rVV10": [0.32, 0.66, 6.3, 7.5, 8.3], "optB88-vdW": [-0.15, 0.37, 9.4, 10.0, 10.5], "RPBE": [-0.01, 0.5, 8.0, 8.9, 9.5], "bonds_at_the_saddle": "Ni–C 2.71 Å", "log10_prefactor": 13.3}, {"step": "CH2CHCH* → CHCHCH* + H*", "rev-vdW-DF2": [-0.62, 0.88, 5.4, 6.9, 7.9], "r²SCAN+rVV10": [-0.79, 0.89, 5.3, 6.8, 7.8], "optB88-vdW": [-0.67, 0.88, 5.5, 6.9, 7.9], "RPBE": [-0.6, 0.88, 5.4, 6.9, 7.9], "bonds_at_the_saddle": "C–H 1.64 Å", "log10_prefactor": 14.6}, {"step": "2 H* → H2*", "rev-vdW-DF2": [1.0, 1.2, 0.7, 2.9, 4.5], "r²SCAN+rVV10": [1.13, 1.35, -0.9, 1.6, 3.4], "optB88-vdW": [1.07, 1.28, -0.2, 2.2, 3.9], "RPBE": [0.84, 1.16, 1.1, 3.3, 4.8], "bonds_at_the_saddle": "H–H 0.83 Å", "log10_prefactor": 13.5}, {"step": "H2* → H2(g)", "values": "as above"}, {"step": "5/2 NiAl(s) → 1/2 Ni5Al3(s) + Al*", "reaction_energy_eV": {"rev-vdW-DF2": 0.49, "r²SCAN+rVV10": 0.64, "optB88-vdW": 0.39, "RPBE": 0.51}}, {"step": "Al* + (Cp)* → Al(Cp)*", "rev-vdW-DF2": [0.95, 1.54, -3.4, -0.5, 1.5], "r²SCAN+rVV10": [1.11, 1.71, -5.2, -2.1, 0.2], "optB88-vdW": [0.94, 1.53, -3.3, -0.5, 1.5], "RPBE": [1.07, 1.58, -3.8, -0.9, 1.2], "bonds_at_the_saddle": "Al–C 2.66 Å", "log10_prefactor": 13.0}, {"step": "Al(Cp)* → AlCp(g)", "rev-vdW-DF2": [2.57, 2.57, -9.3, -4.5, -1.2], "r²SCAN+rVV10": [2.79, 2.79, -11.6, -6.4, -2.8], "optB88-vdW": [2.61, 2.61, -9.7, -4.8, -1.4], "RPBE": [1.37, 1.37, 3.5, 6.0, 7.8], "log10_prefactor": 18.1}]}, "by_thermodynamics": {"about": "Each reactant's most favourable overall reaction by itself or with the film, whatever its rate, among the calculated solids and this network's gases, by rev-vdW-DF2's free energy at 300 °C.", "Ni(CH2CHCH2)Cp": {"reaction": "3/2 NiAl(s) + Ni(CH2CHCH2)Cp(g) → 1/2 Ni5Al3(s) + 11/2 C(s) + 5/2 CH4(g)", "electronic energy, and free energy at 200, 300 and 400 °C with each gas at 1 bar, in eV": {"rev-vdW-DF2": [-4.69, -5.39, -5.53, -5.65], "r²SCAN+rVV10": [-4.73, -5.43, -5.56, -5.68], "optB88-vdW": [-4.82, -5.52, -5.65, -5.78], "RPBE": [-3.86, -4.56, -4.69, -4.82]}, "agreement": "The functionals agree on the sign at 300 °C, where they differ by up to 0.96 eV, or 18% of its mean size."}, "Al(CH3)3": {"reaction": "2 NiAl(s) + Al(CH3)3(g) → Ni2Al3(s) + 3/4 C(s) + 9/4 CH4(g)", "electronic energy, and free energy at 200, 300 and 400 °C with each gas at 1 bar, in eV": {"rev-vdW-DF2": [-1.76, -2.04, -2.1, -2.16], "r²SCAN+rVV10": [-1.78, -2.06, -2.12, -2.18], "optB88-vdW": [-1.71, -1.98, -2.04, -2.1], "RPBE": [-1.58, -1.86, -1.92, -1.98]}, "agreement": "The functionals agree on the sign at 300 °C, where they differ by up to 0.20 eV, or 10% of its mean size."}, "H2": "none"}, "decomposition_in_the_gas": {"method": "Single points in Gaussian bases in our DFT code, on PBE0-D3(BJ) structures, for the single steps that a search with the learned potential OrbMol-v2 found likeliest. Saddles have transition-state theory's rates, and bonds that break without one a ceiling, from rejoining at every collision. The rates are for 10 Pa of the vapour in 100 Pa of N2, and are forward ones alone, so less is lost where the products rejoin. Surfaces, chains and routes of several steps aren't counted, and can be far faster. Against 5 measured rates of silanes' and aluminium alkyls' eliminations at high pressure, the rates were off by a mean factor of 18.1 in ωB97M-V, 19.8 in PBE0-D3(BJ) and 86.0 in r²SCAN-D4. As free-energy barriers, in ωB97M-V, 8 differences between them of over 0.2 eV (0.68 on average) were 29% off, and 100% had the right sign. So ωB97M-V missed our pass mark (tenfold, with differences under 50% off and 85% right in sign). No transition metal's rate was checked, nor the slowing at low pressure. These rates aren't in the simulation.", "Ni(CH2CHCH2)Cp": {"fastest_at_400_°C": "Ni(CH2CHCH2)Cp → NiHCp + CH2CCH2", "doubts": ["Some of these results are doubtful; see the notes after them."], "log10 of a ceiling on the calculated channels' forward rate per second at 200, 300 and 400 °C": {"ωB97M-V": [-7.3, -2.6, 0.7], "PBE0-D3(BJ)": [-8.6, -3.6, -0.2], "r²SCAN-D4": [-12.4, -6.8, -2.9], "ωB97M(2)": [-23.1, -15.6, -10.4], "CCSD(T)": [-15.0, -8.9, -4.7]}, "notes_on_the_results": {"doubts": ["The fastest channel, Ni(CH2CHCH2)Cp → NiHCp + CH2CCH2, needs a change of spin, so its real rate may be lower by many powers of ten.", "ωB97M-V's energy of Ni(CH2CHCH2)Cp → NiHCp + CH2CCH2 is 70 kJ/mol below CCSD(T)'s 337 (both electronic), so the main value is unsure.", "The energy of Ni(CH2CHCH2)Cp → NiHCp + CH2CCH2 by ωB97M(2) lies 97 kJ/mol outside the other functionals' 267 to 313 (all electronic). Either side may be wrong."]}}, "Al(CH3)3": {"fastest_at_400_°C": "Al(CH3)3 → Al(CH3)2 + CH3", "log10 of a ceiling on the calculated channels' forward rate per second at 200, 300 and 400 °C": {"ωB97M-V": [-21.6, -14.8, -9.9], "PBE0-D3(BJ)": [-18.9, -12.6, -8.1], "r²SCAN-D4": [-17.6, -11.4, -7.1], "ωB97M(2)": [-21.1, -14.3, -9.6], "CCSD(T)": [-20.3, -13.7, -9.0]}}, "H2": {"fastest_at_400_°C": "H2 → 2 H", "log10 of a ceiling on the calculated channels' forward rate per second at 200, 300 and 400 °C": {"ωB97M-V": [-39.8, -31.6, -25.8], "PBE0-D3(BJ)": [-38.0, -30.1, -24.5], "r²SCAN-D4": [-39.4, -31.3, -25.6], "ωB97M(2)": [-39.8, -31.6, -25.8], "CCSD(T)": [-40.2, -31.9, -26.1]}}}}, "simulated_growth": {"about": "Simulated every 25 °C. Growth is the metal's atoms a nm² in the last cycle, and counts from 0.15. It's unlimited, as in chemical vapour deposition, if it's over 30 or if a dose of the precursor by itself still deposits over a quarter as much after 200 to 1,900 s of it, on the shared steps, which lack any traps or routes that this cycle's add. That deposit may then still be changing, by tenfold or more. What one reactant deposits otherwise is named at about that share, and etching is a net loss of the metal. Such rates assume an endless supply of gas. Self-limited growth needn't be saturated, since the cycle may clear the residues that stop a reactant by itself. A window is where growth is self-limited, the metal's share of the deposit is within 9 at.% of the film's, the precursor doesn't go on depositing with its residues, and no foreign solid is named. One is named only if it's favoured at the end of every dose (in unlimited growth, of the precursor's), among the elements and the incomplete set of compounds, nearly all binary, that were calculated. The face also has to hold over one atom a nm² of each of its foreign elements, even if only in whole ligands, so a solid may be favoured within a window too. Of several, the one that gains most for each of its atoms is named, though another may be more stable. All four functionals put every checked deposition from a halide, a carbonyl or RuO4 too far uphill, by about half of its enthalpy's mean size, so a lack of growth, or etching, may be false even where they agree.", "doubt": "Any metal from the precursor by itself grows at this compound face's rates, though it would soon cover the face, so such growth may be false. As the precursor lands, a ligand already lets go of much of its hold on the metal, so its binding includes that, and its first barriers aren't those of the whole molecule. Whether a search finds such a form is partly chance, and can make similar precursors' binding differ by over 2 eV. The precursor's carbon has no sink in the model's main runs, so any that stays shuts the face, and limits the growth by assumption. A lack of deposition by the precursor alone, or a window's upper end, is therefore no sign that it's stable. In the other limit, if its carbon can also become graphite with no barrier, which may be too easy, the precursor alone first goes on depositing at 450 °C in rev-vdW-DF2. Only bare C atoms and chains become graphite, so any other fragments can jam the face, and delay that by over 100 K. At 300 °C in optB88-vdW, where no growth is given, Ni starts to deposit within 200 more cycles, though perhaps not as the pure film. A functional was run so long at one temperature at most, so growth may start late at others too. In rev-vdW-DF2 at 350 to 375 °C a dose converts or removes nearly all of the main solid in the one layer within reach, so with a deeper reach it might go on. Near or below the simulated amounts of C*, DFT's layers rebuild the face or react, so their saturation is unsure, and a real face may go on reacting.", "rev-vdW-DF2": {"outcomes": {"50 °C": "no growth of NiAl", "75 to 275 °C": "no growth of NiAl, with solid C favoured", "300 to 325 °C": "self-limited growth, with solid C favoured", "350 °C": "self-limited growth, off the film's composition, with solid C favoured; a dose converts or removes nearly all of the main solid within reach, so the amounts may depend on that assumed depth", "375 °C": "growth, off the film's composition, with solid C favoured; a dose converts or removes nearly all of the main solid within reach, so the amounts may depend on that assumed depth; the co-reactant by itself, from the clean face, goes on depositing its own metal", "400 °C": "growth, off the film's composition, with solid C favoured; the co-reactant by itself, from the clean face, goes on depositing its own metal", "425 to 450 °C": "growth, off the film's composition, with solid C favoured; a dose converts or removes nearly all of the main solid within reach, so the amounts may depend on that assumed depth; the co-reactant by itself, from the clean face, goes on depositing its own metal", "475 to 575 °C": "the cycles deposit an excess of the co-reactant's metal, off the film's composition, with solid C favoured; a dose converts or removes nearly all of the main solid within reach, so the amounts may depend on that assumed depth; the co-reactant by itself, from the clean face, goes on depositing its own metal", "600 to 625 °C": "the cycles deposit an excess of the co-reactant's metal, off the film's composition, with solid C favoured; a dose converts or removes nearly all of the main solid within reach, so the amounts may depend on that assumed depth; the co-reactant by itself, from the clean face, goes on depositing its own metal; the precursor by itself deposits more if its residues can form Ni3C (which is unstable to its elements at 300 °C, and so stands for an impure film)", "650 °C": "unlimited growth, off the film's composition, with solid C favoured; a dose converts or removes nearly all of the main solid within reach, so the amounts may depend on that assumed depth; the co-reactant by itself, from the clean face, goes on depositing its own metal; the precursor by itself deposits more if its residues can form Ni3C (which is unstable to its elements at 300 °C, and so stands for an impure film)"}, "°C": [100, 150, 200, 250, 300, 350, 400], "Ni in a cycle": [0.006, 0, 0.014, 0, 0.43, 2.9, 1.3], "Al in a cycle": [0, 0, 0.014, 0.02, 0.48, 4.1, 3.9], "Ni from the precursor alone, with no sink for its carbon": [0, 0, 0, 0, 0, -0.0083, 0], "Ni from the precursor alone, if its residues can form solids, and its carbon graphite, with no barrier": [0, 0, 0, 0, 0, -0.034, 0.026], "atoms from Al(CH3)3 alone, in one dose after a long exposure of the clean face": [0, 0, 0, 0.019, 0.01, 0.36, 3.6], "still_changing_in_the_last_cycle": "200 to 225 and 275 to 300 °C", "earlier_cycles_that_did_grow_where_the_last_doesn't,_if_ten_or_more": {"250 °C": 12}, "C left in broken ligands by its first dose": [9.6, 10, 12, 13, 14, 14, 13], "at_275_°C_where_the_cycles_give_no_growth": {"left_on_each_nm2": {"CHCHCH*": 4.4, "Al(CH3)*": 4.1, "Al*": 3.5, "CH2*": 0.6}, "most_limiting_step": "CH3* → CH2* + H*, in the dose and purge of Al(CH3)3. Its barrier on the bare face is 1.30 eV. Made ten times faster both ways, it raises the growth a few cycles later from 0.031 to 0.83, the most of 14 tried that pile up no residue. Over the last 20 of 200 more cycles the mean growth is 0.58 with that haste, and 0.044 without."}}, "r²SCAN+rVV10": {"outcomes": {"50 to 75 °C": "no growth of NiAl", "100 to 225 °C": "no growth of NiAl, with solid C favoured", "250 °C": "self-limited growth, off the film's composition, with solid C favoured", "275 to 375 °C": "growth, off the film's composition, with solid C favoured; the co-reactant by itself, from the clean face, goes on depositing its own metal", "400 to 425 °C": "the cycles deposit an excess of the co-reactant's metal, off the film's composition, with solid C favoured; the co-reactant by itself, from the clean face, goes on depositing its own metal", "450 to 500 °C": "the cycles deposit an excess of the co-reactant's metal, off the film's composition, with solid C favoured; a dose converts or removes nearly all of the main solid within reach, so the amounts may depend on that assumed depth; the co-reactant by itself, from the clean face, goes on depositing its own metal", "525 to 625 °C": "the cycles deposit an excess of the co-reactant's metal, off the film's composition, with solid Al4C3 favoured; a dose converts or removes nearly all of the main solid within reach, so the amounts may depend on that assumed depth; the co-reactant by itself, from the clean face, goes on depositing its own metal", "650 °C": "the cycles deposit an excess of the co-reactant's metal, off the film's composition, with solid Al4C3 favoured; a dose converts or removes nearly all of the main solid within reach, so the amounts may depend on that assumed depth; the co-reactant by itself, from the clean face, goes on depositing its own metal; the precursor by itself deposits more if its residues can form Ni3C (which is unstable to its elements at 300 °C, and so stands for an impure film)"}, "°C": [100, 150, 200, 250, 300, 350, 400], "Ni in a cycle": [0, 0.011, 0.032, 0.16, 0.31, 0.83, 2.3], "Al in a cycle": [0.0067, 0.011, 0.035, 0.24, 0.61, 7.5, 66], "Ni from the precursor alone, with no sink for its carbon": [0, 0, 0, 0, 0, 0, 0.0055], "Ni from the precursor alone, if its residues can form solids, and its carbon graphite, with no barrier": [0, 0, 0, 0, 0, 0, 0.016], "atoms from Al(CH3)3 alone, in one dose after a long exposure of the clean face": [0, 0, 0, 0.039, 0.73, 6.6, 55], "still_changing_in_the_last_cycle": "50, 125 and 300 °C", "earlier_cycles_that_did_grow_where_the_last_doesn't,_if_ten_or_more": {"75 °C": 11, "150 °C": 15}, "C left in broken ligands by its first dose": [9.6, 10, 11, 13, 14, 14, 14], "at_225_°C_where_the_cycles_give_no_growth": {"left_on_each_nm2": {"Al(CH3)*": 5.0, "CHCHCH*": 4.0, "Al*": 3.4, "CH2*": 1.4}, "most_limiting_step": "Ni(Cp)* → Ni* + (Cp)*, in the dose and purge of Ni(CH2CHCH2)Cp. Its barrier on the bare face is 1.28 eV. Made ten times faster both ways, it raises the growth a few cycles later from 0.072 to 0.2, the most of 11 tried that pile up no residue. Over the last 20 of 200 more cycles the mean growth is 0.12 with that haste, and 0.068 without. It makes a bare adatom, which real growth may not need."}}, "optB88-vdW": {"outcomes": {"50 °C": "no growth of NiAl", "75 to 300 °C": "no growth of NiAl, with solid C favoured", "325 °C": "self-limited growth, with solid C favoured", "350 to 375 °C": "self-limited growth, off the film's composition, with solid C favoured; a dose converts or removes nearly all of the main solid within reach, so the amounts may depend on that assumed depth", "400 to 425 °C": "growth, off the film's composition, with solid C favoured; a dose converts or removes nearly all of the main solid within reach, so the amounts may depend on that assumed depth; the co-reactant by itself, from the clean face, goes on depositing its own metal", "450 °C": "growth, off the film's composition, with solid C favoured; the co-reactant by itself, from the clean face, goes on depositing its own metal", "475 to 550 °C": "the cycles deposit an excess of the co-reactant's metal, off the film's composition, with solid C favoured; a dose converts or removes nearly all of the main solid within reach, so the amounts may depend on that assumed depth; the co-reactant by itself, from the clean face, goes on depositing its own metal", "575 to 625 °C": "the cycles deposit an excess of the co-reactant's metal, off the film's composition, with solid Al4C3 favoured; a dose converts or removes nearly all of the main solid within reach, so the amounts may depend on that assumed depth; the co-reactant by itself, from the clean face, goes on depositing its own metal", "650 °C": "the cycles deposit an excess of the co-reactant's metal, off the film's composition, with solid Al4C3 favoured; a dose converts or removes nearly all of the main solid within reach, so the amounts may depend on that assumed depth; the co-reactant by itself, from the clean face, goes on depositing its own metal; the precursor by itself deposits more if its residues can form Ni3C (which is unstable to its elements at 300 °C, and so stands for an impure film)"}, "°C": [100, 150, 200, 250, 300, 350, 400], "Ni in a cycle": [0, 0, 0.017, 0, 0.084, 3.2, 2.3], "Al in a cycle": [0, 0, 0.017, 0.023, 0.13, 4.8, 5.0], "Ni from the precursor alone, with no sink for its carbon": [-0.0077, 0, 0, 0, 0, -0.0096, 0], "Ni from the precursor alone, if its residues can form solids, and its carbon graphite, with no barrier": [-0.0077, 0, 0, 0, 0, 0.017, 0.061], "atoms from Al(CH3)3 alone, in one dose after a long exposure of the clean face": [0, 0, 0, 0, 0.02, 0.29, 2.7], "still_changing_in_the_last_cycle": "150 and 225 to 325 °C", "earlier_cycles_that_did_grow_where_the_last_doesn't,_if_ten_or_more": {"250 °C": 15}, "C left in broken ligands by its first dose": [6.8, 10, 13, 14, 14, 14, 13], "at_300_°C_where_the_cycles_give_no_growth": {"left_on_each_nm2": {"CHCHCH*": 4.4, "Al*": 4.2, "Al(CH3)*": 3.8, "CH2*": 0.82}, "Ni in a cycle, as the mean of the last 20 of 200 more": 0.16, "most_limiting_step": "CH3* → CH2* + H*, in the dose and purge of Al(CH3)3. Its barrier on the bare face is 1.34 eV. Made ten times faster both ways, it raises the growth a few cycles later from 0.087 to 1.5, the most of 14 tried that pile up no residue. Over the last 20 of 200 more cycles the mean growth is 1.6 with that haste, and 0.16 without."}}, "RPBE": {"outcomes": {"50 to 100 °C": "no growth of NiAl", "125 to 275 °C": "no growth of NiAl, with solid C favoured", "300 to 325 °C": "no growth of NiAl, with solid C favoured; the co-reactant by itself, from the clean face, goes on depositing its own metal", "350 to 450 °C": "growth, off the film's composition, with solid C favoured; the co-reactant by itself, from the clean face, goes on depositing its own metal", "475 °C": "growth, off the film's composition, with solid C favoured; a dose converts or removes nearly all of the main solid within reach, so the amounts may depend on that assumed depth; the co-reactant by itself, from the clean face, goes on depositing its own metal", "500 to 625 °C": "the cycles deposit an excess of the co-reactant's metal, off the film's composition, with solid C favoured; a dose converts or removes nearly all of the main solid within reach, so the amounts may depend on that assumed depth; the co-reactant by itself, from the clean face, goes on depositing its own metal", "650 °C": "the cycles deposit an excess of the co-reactant's metal, off the film's composition, with solid C favoured; a dose converts or removes nearly all of the main solid within reach, so the amounts may depend on that assumed depth; the co-reactant by itself, from the clean face, goes on depositing its own metal; the precursor by itself deposits more if its residues can form Ni3C (which is unstable to its elements at 300 °C, and so stands for an impure film)"}, "°C": [100, 150, 200, 250, 300, 350, 400], "Ni in a cycle": [0, 0.014, 0.011, 0, 0.055, 0.27, 1.4], "Al in a cycle": [0, 0.015, 0.016, 0, 0.11, 2.2, 9.1], "Ni from the precursor alone, with no sink for its carbon": [0, 0, 0, 0, 0, -0.0076, 0], "Ni from the precursor alone, if its residues can form solids, and its carbon graphite, with no barrier": [0, 0, 0, 0, 0, -0.014, 0.017], "atoms from Al(CH3)3 alone, in one dose after a long exposure of the clean face": [0.0064, 0, 0.0058, 0.019, 0.22, 0.68, 6.3], "still_changing_in_the_last_cycle": "175 to 200 °C", "earlier_cycles_that_did_grow_where_the_last_doesn't,_if_ten_or_more": {"200 °C": 12, "225 °C": 13}, "C left in broken ligands by its first dose": [9.6, 12, 12, 12, 12, 12, 12], "at_325_°C_where_the_cycles_give_no_growth": {"left_on_each_nm2": {"Al*": 9.2, "CHCHCH*": 3.9, "Al(CH3)*": 1.4, "AlH*": 1.3}, "most_limiting_step": "Ni(CH2CHCH2)* → Ni* + CH2CHCH2*, in the dose and purge of Ni(CH2CHCH2)Cp. Its barrier on the bare face is 0.78 eV. Made ten times faster both ways, it raises the growth a few cycles later from 0.12 to 0.28, the most of 28 tried that pile up no residue. Over the last 20 of 200 more cycles the mean growth is 0.28 with that haste, and 0.12 without. It makes a bare adatom, which real growth may not need."}}, "rev-vdW-DF2, if every adsorbate crowds every other": {"50 to 125 °C": "no growth of NiAl", "150 to 325 °C": "no growth of NiAl, with solid C favoured", "350 to 425 °C": "no growth of NiAl, with solid C favoured; the co-reactant by itself, from the clean face, goes on depositing its own metal", "450 to 500 °C": "growth, off the film's composition, with solid C favoured; the co-reactant by itself, from the clean face, goes on depositing its own metal", "525 °C": "the cycles deposit an excess of the co-reactant's metal, off the film's composition, with solid C favoured; a dose converts or removes nearly all of the main solid within reach, so the amounts may depend on that assumed depth; the co-reactant by itself, from the clean face, goes on depositing its own metal; the precursor by itself deposits more if its residues can form Ni3C (which is unstable to its elements at 300 °C, and so stands for an impure film)", "550 to 650 °C": "unlimited growth, off the film's composition, with solid C favoured; a dose converts or removes nearly all of the main solid within reach, so the amounts may depend on that assumed depth; the co-reactant by itself, from the clean face, goes on depositing its own metal"}}, "one_simulated_cycle": {"about": "Cycle 62 of rev-vdW-DF2's simulation at 325 °C, on each nm². Only the largest amounts are given.", "doses": [{"dose": "Ni(CH2CHCH2)Cp", "gases_given_off_less_taken_up": {"Ni(CH2CHCH2)Cp(g)": -2.0, "AlCp(g)": 0.83, "Al(CH3)2Cp(g)": 0.59, "Al(CH3)3(g)": 0.55, "H2(g)": 0.093, "Al(CH2CHCH2)(CH3)2(g)": 0.048, "CH3(g)": 0.019}, "left_after_its_purge": {"CHCHCH*": 4.4, "Al(CH2CHCH2)*": 1.9, "Al(Cp)*": 0.5, "Ni*": 0.37, "Al*": 0.36, "C*": 0.12}, "change_in_solids": {"NiAl(s)": 4.1, "Ni2Al3(s)": -0.59, "Ni3Al4(s)": -0.44}}, {"dose": "Al(CH3)3", "gases_given_off_less_taken_up": {"CH3(g)": 12, "Al(CH3)3(g)": -7.3, "Al(CH2CHCH2)(CH3)2(g)": 1.9, "H2(g)": 1.3, "Al(CH3)2Cp(g)": 0.56, "AlH(CH3)2(g)": 0.073, "C2H4(g)": 0.039}, "left_after_its_purge": {"CHCHCH*": 4.4, "Al(CH3)*": 3.3, "Al*": 2.4, "C*": 0.85, "CH2*": 0.43}, "change_in_solids": {"NiAl(s)": -3.5, "Ni2Al3(s)": 0.94, "Ni3Al4(s)": 0.65}}, {"dose": "H2", "gases_given_off_less_taken_up": {"H2(g)": -1.4, "Al(CH3)3(g)": 0.39, "CH3(g)": 0.018, "CH4(g)": 0.011, "AlCp(g)": 0.008, "C2H4(g)": 0.0062}, "left_after_its_purge": {"CHCHCH*": 4.4, "Al(CH3)*": 3.2, "Al*": 2.4, "CH2*": 0.13, "C*": 0.061}, "change_in_solids": {"NiAl(s)": 0.56, "Ni2Al3(s)": -0.17, "Ni3Al4(s)": -0.072}}]}, "simulated_window_up_to_400_°C": {"rev-vdW-DF2": "none", "r²SCAN+rVV10": "none", "optB88-vdW": "none", "RPBE": "none", "agreement": "No functional has one.", "rev-vdW-DF2, if every adsorbate crowds every other": "none", "self-limited growth, without the window's other conditions": {"rev-vdW-DF2": "300 to 350 °C", "r²SCAN+rVV10": "250 °C", "optB88-vdW": "325 to 375 °C", "RPBE": "none"}}}